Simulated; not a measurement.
{"formula": "CsSrVS4", "space_group": "P2_1/m", "property": "electric field gradients and quadrupole couplings", "method": {"name": "r²SCAN+rVV10", "program": "dft", "known_error": "In our tests on 74 crystals, 83 quadrupole couplings of various elements lay typically 10% from the measured ones, and within 25% four times in five, though small ones can be far off."}, "notes": ["The gradients are for atoms at rest. Vzz is the tensor's principal value of largest size. A coupling is the size of eQVzz/h, for the isotope's tabulated quadrupole moment Q (Stone, IAEA, INDC(NDS)-0833, 2021). A site's number counts its element's sites in the structure's order.", "The remaining notes are on the crystal's structure and ground state.", "The gap in r²SCAN+rVV10 is typically 20 to 30% too narrow, by our tests."], "caution": "Some of these results are doubtful; see the notes after them.", "values": {"sites": {"Cs": {"Vzz_1e21_V_per_m2": 4.58, "asymmetry": 0.17, "isotope": "133Cs", "quadrupole_coupling_size_MHz": 0.379, "highest_NQR_line_MHz": 0.081}, "Sr": {"Vzz_1e21_V_per_m2": 4.26, "asymmetry": 0.76, "isotope": "87Sr", "quadrupole_coupling_size_MHz": 31.4, "highest_NQR_line_MHz": 4.98}, "V": {"Vzz_1e21_V_per_m2": -1.55, "asymmetry": 0.02, "Vzz_axis": "at 17° to its shortest bond (to S)", "isotope": "51V", "quadrupole_coupling_size_MHz": 1.95, "highest_NQR_line_MHz": 0.417}, "S1": {"Vzz_1e21_V_per_m2": -0.69, "asymmetry": 0.95, "isotope": "33S", "quadrupole_coupling_size_MHz": 1.17, "highest_NQR_line_MHz": 0.665}, "S2": {"Vzz_1e21_V_per_m2": -1.2, "asymmetry": 0.87, "isotope": "33S", "quadrupole_coupling_size_MHz": 2.02, "highest_NQR_line_MHz": 1.13}, "S3": {"Vzz_1e21_V_per_m2": -0.87, "asymmetry": 0.85, "isotope": "33S", "quadrupole_coupling_size_MHz": 1.45, "highest_NQR_line_MHz": 0.81}}}, "structure": {"cell": {"a": 6.498, "b": 6.782, "c": 9.597, "beta": 109.87}, "sites": [["Cs", "2e", 0.1899, 0.25, 0.4213], ["Sr", "2e", 0.2764, 0.25, 0.966], ["V", "2e", 0.6842, 0.25, 0.8131], ["S", "2e", 0.8694, 0.25, 0.0455], ["S", "2e", 0.8922, 0.25, 0.6823], ["S", "4f", 0.5273, 0.4981, 0.2336]], "relaxed_in": "r²SCAN+rVV10", "starting_structure": "a calculated one from the Alexandria database"}, "ground_state": {"method": "r²SCAN+rVV10", "program": "dft", "energy_above_hull_meV_per_atom": 0, "magnetic_order": "none"}, "notes_on_the_results": {"notes": ["By Löwdin's projections, V's d orbitals hold 3.71 electrons, and dxy + dx²−y² − (dxz + dyz)/2 − dz² is −0.05, with z along the axis of Vzz. These counts move charge from anions to cations, so they compare only between sites with like neighbours, and to about 0.03 electron. A positive imbalance makes Vzz more positive, but uneven p orbitals, which aren't counted, often outweigh it.", "Where the asymmetry is near 1, Vzz's sign and axis say little."]}, "run_times": {"this_property": ["r²SCAN+rVV10 single point with electric field gradients (14 atoms, 96 k-points): 10 s on 16 vCPUs (AMD EPYC).", "r²SCAN+rVV10 single point (14 atoms, 96 k-points): 16 s on 16 vCPUs (AMD EPYC).", "Together these used 6.9 vCPU-minutes."]}}